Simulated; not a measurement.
{"formula": "Ag2BiCuF8", "space_group": "P-1", "property": "lattice thermal conductivity", "of": {"temperature_K": 300}, "method": {"name": "harmonic phonons by finite displacements in r²SCAN", "program": "Our DFT code for the forces and phonopy 4.13 for the interpolation, with our own scripts for the force constants and sums", "known_error": "In our tests of r²SCAN, 11 of 136 crystals with a measured structure had an imaginary mode, and in 7 crystals whose lowest mode was at 20i to 73i cm⁻¹, VASP's lay within 9 cm⁻¹ of it."}, "notes": ["The electrons are smeared by 0.15 eV, which weakens any anomaly that comes from the Fermi surface.", "The k-points can move a metal's low modes far: in our tests a denser mesh raised one by half in one metal, and made a large imaginary one real in another.", "The spectrum is that of this magnetic state, and weak moments that the real metal lacks could hide an instability.", "Wavevectors q are in the reciprocal axes of the conventional cell.", "The vibrations are calculated without spin–orbit coupling, which can shift them with such heavy atoms.", "The remaining notes are on the crystal's structure and ground state.", "Without a U, r²SCAN can turn an insulating oxide or halide with moments into a metal.", "r²SCAN can give a metal moments that are too large, or that the real one lacks, and can choose the wrong order."], "values": {"conductivity_W_per_m_K": null}, "structure": {"cell": {"a": 4.029, "b": 5.328, "c": 7.884, "alpha": 88.14, "beta": 89.55, "gamma": 86.7}, "sites": [["Ag", "2i", 0.4726, 0.4872, 0.2689], ["Bi", "1a", 0, 0, 0], ["Cu", "1b", 0, 0, 0.5], ["F", "2i", 0.0378, 0.1451, 0.2822], ["F", "2i", 0.036, 0.3396, 0.8147], ["F", "2i", 0.3686, 0.7637, 0.4693], ["F", "2i", 0.4965, 0.7717, 0.9479]], "relaxed_in": "r²SCAN", "starting_structure": "a calculated one from the Alexandria database"}, "ground_state": {"method": "r²SCAN", "program": "our DFT code", "energy_above_hull_meV_per_atom": 59, "magnetic_order": "ferrimagnetic"}, "notes_on_the_results": {"notes": ["No conductivity was calculated, since the Boltzmann equation needs every phonon to be real.", "There are imaginary modes at 2 of the 8 wavevectors that were calculated. The lowest calculated mode is 45i cm⁻¹ at q = (1/2, 0, 0). It has 53% of its kinetic energy on F, 29% on Cu and 18% on Ag. So in r²SCAN the crystal would distort at 0 K, but that functional can invent such a mode in a magnetic metal. In our test it gave a stable ferromagnet (hcp Co) a mode of about 250i cm⁻¹ in two codes, where PBEsol has a real one at 266 cm⁻¹.", "The remaining notes are on the crystal's structure and ground state.", "The ground state's Fermi level lies about 0.3 eV below a gap of about 1.1 eV, with 1 hole between them for every 12 atoms."]}, "run_times": {"this_property": ["Our DFT code, r²SCAN single point, 318 runs (spin-polarised): from 28 s (12 atoms, 384 k-points) to 5.8 min (24 atoms, 432 k-points) on 16 vCPUs (AMD EPYC), summing to 13 h.", "phonopy, phonon spectrum and thermal properties from given force constants (12 atoms): 3 s on 4 vCPUs (Intel Xeon).", "phonopy, phonon density of states from given force constants (12 atoms): 2 s on 4 vCPUs (Intel Xeon).", "Together these used 207 vCPU-hours."]}}